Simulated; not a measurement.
{"series": "A molecule breaks one of a surface atom's bonds (the etchant: HF; the proton's relay: NH₃; the surface: Si(110), with one H on each top Si atom; the site: 1; the atom's end groups: F₂; the atom's bonds to the solid: 2; the earlier steps: 1 × HF; the kind of bond: one to the solid)", "what_changes": "the bond", "about": "These values are gathered from the members' own records, and the series may have further members that aren't given here. A pair of members is compared in the methods that have both. The methods disagree on it if two put it in opposite orders, each by more than any stated margin, and it's otherwise too close to tell if one is within that margin. Signs are counted likewise. A percentage is null where the mean size is within the margin. Agreement between methods doesn't show that they're right.", "quantities": [{"quantity": "the barrier from the lowest earlier minimum on the surface to the saddle, in eV", "methods_and_checks": ["Plane-wave PAW DFT on slabs in VASP 6.6.1, with no zero-point terms. A learned potential proposed the structures, r²SCAN+rVV10 converged them, and any other method is a single point on those. Where 17 saddles from the same search were set against experiments, mostly for small molecules on silicon and metals, r²SCAN+rVV10's energy from the gas was off by 0.38 eV on average (70% of their mean size), and too low in 16. Against seven measured activation energies of eliminations from silanes, halodisilanes and germanes in the gas, r²SCAN+rVV10 with zero-point terms was off by 0.18 eV on average (8%), and missed our mark on the changes between like reactions (0.28 eV off, or about 100% of their mean size). On those molecules ωB97M-V (7%) and CCSD(T) (5%) met our marks. The highest step of one atom's removal didn't predict the measured activation energies of eight whole etches of Si and SiO₂, and missed our mark. Three of those, all by halogens or their atoms, had a stage for which no path to a stable product was found, and the other five were off by 0.8 eV on average (about 80%). These checks, and any counts of repeated searches, are from calculations in our DFT code, another code. The quickest 26 of 28 steps that were searched afresh in both codes had the same sort of outcome, though in one a search found only a part of the path. Their r²SCAN+rVV10 barriers and other energies differed by a mean 0.018 eV (under 2%), and by at most 0.05 eV but for two reaction energies (0.13 and 0.28 eV), whose searches probably found different products. The other 2 weren't compared. RPBE has no dispersion term, so can put a state that dispersion binds, as it does a large adsorbed molecule, far too high. The methods' agreement is therefore also counted without it. A value “on a cluster” is a hybrid's on the slab, corrected to the named method on a cluster that is cut from it, and so isn't independent of that hybrid's."], "members": [{"member": "to *Si (a back bond)", "note": "Earlier steps pressed their atoms into a tight place, and the value includes the relief of any strain there.", "r²SCAN+rVV10": 0.25, "HSE06-D3(BJ)": 0.2, "rev-vdW-DF2": 0.2, "RPBE": 0.24, "ωB97M-V on a cluster": 0.22}, {"member": "to *SiH (a chain bond)", "note": "Earlier steps pressed their atoms into a tight place, and the value includes the relief of any strain there.", "r²SCAN+rVV10": 0.82, "CCSD(T) on a cluster": 0.96, "HSE06-D3(BJ)": 0.94, "rev-vdW-DF2": 0.87, "RPBE": 1.33, "ωB97M-V on a cluster": 0.9}], "agreement": {"margin": 0.03, "all methods but RPBE and ωB97M-V on a cluster and CCSD(T) on a cluster": {"on_each_member's_sign": {"agree": 2, "disagree": 0}, "on_each_pair's_order": {"agree": 1, "disagree": 0}}, "all methods": {"on_each_member's_sign": {"agree": 2, "disagree": 0}, "on_each_pair's_order": {"agree": 1, "disagree": 0}}, "HSE06-D3(BJ) against r²SCAN+rVV10": {"on_each_member's_sign": {"agree": 2, "disagree": 0}, "on_each_pair's_order": {"agree": 1, "disagree": 0}, "mean_difference": 0.035, "mean_absolute_difference_as_percent_of_the_mean_size": 15.9, "mean_absolute_difference_in_changes_between_members_as_percent_of_their_mean_size": 29.8}, "rev-vdW-DF2 against r²SCAN+rVV10": {"on_each_member's_sign": {"agree": 2, "disagree": 0}, "on_each_pair's_order": {"agree": 1, "disagree": 0}, "mean_difference": 0.0, "mean_absolute_difference_as_percent_of_the_mean_size": 9.3, "mean_absolute_difference_in_changes_between_members_as_percent_of_their_mean_size": 17.5}, "RPBE against r²SCAN+rVV10": {"on_each_member's_sign": {"agree": 2, "disagree": 0}, "on_each_pair's_order": {"agree": 1, "disagree": 0}, "mean_difference": 0.25, "mean_absolute_difference_as_percent_of_the_mean_size": 48.6, "mean_absolute_difference_in_changes_between_members_as_percent_of_their_mean_size": 91.2}, "ωB97M-V on a cluster against r²SCAN+rVV10": {"on_each_member's_sign": {"agree": 2, "disagree": 0}, "on_each_pair's_order": {"agree": 1, "disagree": 0}, "mean_difference": 0.025, "mean_absolute_difference_as_percent_of_the_mean_size": 10.3, "mean_absolute_difference_in_changes_between_members_as_percent_of_their_mean_size": 19.3}}}, {"quantity": "the largest rise on the whole way from the reactants to the products, any desorption included, in eV", "methods_and_checks": ["Plane-wave PAW DFT on slabs in VASP 6.6.1, with no zero-point terms. A learned potential proposed the structures, r²SCAN+rVV10 converged them, and any other method is a single point on those. Where 17 saddles from the same search were set against experiments, mostly for small molecules on silicon and metals, r²SCAN+rVV10's energy from the gas was off by 0.38 eV on average (70% of their mean size), and too low in 16. Against seven measured activation energies of eliminations from silanes, halodisilanes and germanes in the gas, r²SCAN+rVV10 with zero-point terms was off by 0.18 eV on average (8%), and missed our mark on the changes between like reactions (0.28 eV off, or about 100% of their mean size). On those molecules ωB97M-V (7%) and CCSD(T) (5%) met our marks. The highest step of one atom's removal didn't predict the measured activation energies of eight whole etches of Si and SiO₂, and missed our mark. Three of those, all by halogens or their atoms, had a stage for which no path to a stable product was found, and the other five were off by 0.8 eV on average (about 80%). These checks, and any counts of repeated searches, are from calculations in our DFT code, another code. The quickest 26 of 28 steps that were searched afresh in both codes had the same sort of outcome, though in one a search found only a part of the path. Their r²SCAN+rVV10 barriers and other energies differed by a mean 0.018 eV (under 2%), and by at most 0.05 eV but for two reaction energies (0.13 and 0.28 eV), whose searches probably found different products. The other 2 weren't compared. RPBE has no dispersion term, so can put a state that dispersion binds, as it does a large adsorbed molecule, far too high. The methods' agreement is therefore also counted without it. A value “on a cluster” is a hybrid's on the slab, corrected to the named method on a cluster that is cut from it, and so isn't independent of that hybrid's."], "members": [{"member": "to *Si (a back bond)", "note": "Earlier steps pressed their atoms into a tight place, and the value includes the relief of any strain there. It includes the relay's own desorption.", "r²SCAN+rVV10": 0.3, "HSE06-D3(BJ)": 0.27, "rev-vdW-DF2": 0.25, "RPBE": 0.28, "ωB97M-V on a cluster": 0.24}, {"member": "to *SiH (a chain bond)", "note": "Earlier steps pressed their atoms into a tight place, and the value includes the relief of any strain there.", "r²SCAN+rVV10": 0.82, "CCSD(T) on a cluster": 0.96, "HSE06-D3(BJ)": 0.94, "rev-vdW-DF2": 0.87, "RPBE": 1.33, "ωB97M-V on a cluster": 0.9}], "agreement": {"margin": 0.03, "all methods but RPBE and ωB97M-V on a cluster and CCSD(T) on a cluster": {"on_each_member's_sign": {"agree": 2, "disagree": 0}, "on_each_pair's_order": {"agree": 1, "disagree": 0}}, "all methods": {"on_each_member's_sign": {"agree": 2, "disagree": 0}, "on_each_pair's_order": {"agree": 1, "disagree": 0}}, "HSE06-D3(BJ) against r²SCAN+rVV10": {"on_each_member's_sign": {"agree": 2, "disagree": 0}, "on_each_pair's_order": {"agree": 1, "disagree": 0}, "mean_difference": 0.045, "mean_absolute_difference_as_percent_of_the_mean_size": 13.4, "mean_absolute_difference_in_changes_between_members_as_percent_of_their_mean_size": 28.8}, "rev-vdW-DF2 against r²SCAN+rVV10": {"on_each_member's_sign": {"agree": 2, "disagree": 0}, "on_each_pair's_order": {"agree": 1, "disagree": 0}, "mean_difference": 0.0, "mean_absolute_difference_as_percent_of_the_mean_size": 8.9, "mean_absolute_difference_in_changes_between_members_as_percent_of_their_mean_size": 19.2}, "RPBE against r²SCAN+rVV10": {"on_each_member's_sign": {"agree": 2, "disagree": 0}, "on_each_pair's_order": {"agree": 1, "disagree": 0}, "mean_difference": 0.245, "mean_absolute_difference_as_percent_of_the_mean_size": 47.3, "mean_absolute_difference_in_changes_between_members_as_percent_of_their_mean_size": 101.9}, "ωB97M-V on a cluster against r²SCAN+rVV10": {"on_each_member's_sign": {"agree": 2, "disagree": 0}, "on_each_pair's_order": {"agree": 1, "disagree": 0}, "mean_difference": 0.01, "mean_absolute_difference_as_percent_of_the_mean_size": 12.5, "mean_absolute_difference_in_changes_between_members_as_percent_of_their_mean_size": 26.9}}}, {"quantity": "the saddle's energy from the gas, in eV", "methods_and_checks": ["Plane-wave PAW DFT on slabs in VASP 6.6.1, with no zero-point terms. A learned potential proposed the structures, r²SCAN+rVV10 converged them, and any other method is a single point on those. Where 17 saddles from the same search were set against experiments, mostly for small molecules on silicon and metals, r²SCAN+rVV10's energy from the gas was off by 0.38 eV on average (70% of their mean size), and too low in 16. Against seven measured activation energies of eliminations from silanes, halodisilanes and germanes in the gas, r²SCAN+rVV10 with zero-point terms was off by 0.18 eV on average (8%), and missed our mark on the changes between like reactions (0.28 eV off, or about 100% of their mean size). On those molecules ωB97M-V (7%) and CCSD(T) (5%) met our marks. The highest step of one atom's removal didn't predict the measured activation energies of eight whole etches of Si and SiO₂, and missed our mark. Three of those, all by halogens or their atoms, had a stage for which no path to a stable product was found, and the other five were off by 0.8 eV on average (about 80%). These checks, and any counts of repeated searches, are from calculations in our DFT code, another code. The quickest 26 of 28 steps that were searched afresh in both codes had the same sort of outcome, though in one a search found only a part of the path. Their r²SCAN+rVV10 barriers and other energies differed by a mean 0.018 eV (under 2%), and by at most 0.05 eV but for two reaction energies (0.13 and 0.28 eV), whose searches probably found different products. The other 2 weren't compared. RPBE has no dispersion term, so can put a state that dispersion binds, as it does a large adsorbed molecule, far too high. The methods' agreement is therefore also counted without it. A value “on a cluster” is a hybrid's on the slab, corrected to the named method on a cluster that is cut from it, and so isn't independent of that hybrid's."], "members": [{"member": "to *Si (a back bond)", "note": "Earlier steps pressed their atoms into a tight place, and the value includes the relief of any strain there.", "r²SCAN+rVV10": -0.95, "HSE06-D3(BJ)": -0.74, "rev-vdW-DF2": -0.86, "RPBE": -0.24, "ωB97M-V on a cluster": -0.74}, {"member": "to *SiH (a chain bond)", "note": "Earlier steps pressed their atoms into a tight place, and the value includes the relief of any strain there.", "r²SCAN+rVV10": -0.21, "CCSD(T) on a cluster": 0.15, "HSE06-D3(BJ)": 0.01, "rev-vdW-DF2": -0.09, "RPBE": 0.81, "ωB97M-V on a cluster": 0.03}], "agreement": {"margin": 0.03, "all methods but RPBE and ωB97M-V on a cluster and CCSD(T) on a cluster": {"on_each_member's_sign": {"agree": 1, "disagree": 0, "too_close_to_tell": 1}, "on_each_pair's_order": {"agree": 1, "disagree": 0}}, "all methods": {"on_each_member's_sign": {"agree": 1, "disagree": 1}, "on_each_pair's_order": {"agree": 1, "disagree": 0}}, "HSE06-D3(BJ) against r²SCAN+rVV10": {"on_each_member's_sign": {"agree": 1, "disagree": 0, "too_close_to_tell": 1}, "on_each_pair's_order": {"agree": 1, "disagree": 0}, "mean_difference": 0.215, "mean_absolute_difference_as_percent_of_the_mean_size": 37.1, "mean_absolute_difference_in_changes_between_members_as_percent_of_their_mean_size": 1.4}, "rev-vdW-DF2 against r²SCAN+rVV10": {"on_each_member's_sign": {"agree": 2, "disagree": 0}, "on_each_pair's_order": {"agree": 1, "disagree": 0}, "mean_difference": 0.105, "mean_absolute_difference_as_percent_of_the_mean_size": 18.1, "mean_absolute_difference_in_changes_between_members_as_percent_of_their_mean_size": 4.1}, "RPBE against r²SCAN+rVV10": {"on_each_member's_sign": {"agree": 1, "disagree": 1}, "on_each_pair's_order": {"agree": 1, "disagree": 0}, "mean_difference": 0.865, "mean_absolute_difference_as_percent_of_the_mean_size": 149.1, "mean_absolute_difference_in_changes_between_members_as_percent_of_their_mean_size": 41.9}, "ωB97M-V on a cluster against r²SCAN+rVV10": {"on_each_member's_sign": {"agree": 1, "disagree": 0, "too_close_to_tell": 1}, "on_each_pair's_order": {"agree": 1, "disagree": 0}, "mean_difference": 0.225, "mean_absolute_difference_as_percent_of_the_mean_size": 38.8, "mean_absolute_difference_in_changes_between_members_as_percent_of_their_mean_size": 4.1}}}, {"quantity": "the adsorption energy, in eV", "methods_and_checks": ["Plane-wave PAW DFT on slabs in VASP 6.6.1, with no zero-point terms. A learned potential proposed the structures, r²SCAN+rVV10 converged them, and any other method is a single point on those. Where 17 saddles from the same search were set against experiments, mostly for small molecules on silicon and metals, r²SCAN+rVV10's energy from the gas was off by 0.38 eV on average (70% of their mean size), and too low in 16. Against seven measured activation energies of eliminations from silanes, halodisilanes and germanes in the gas, r²SCAN+rVV10 with zero-point terms was off by 0.18 eV on average (8%), and missed our mark on the changes between like reactions (0.28 eV off, or about 100% of their mean size). On those molecules ωB97M-V (7%) and CCSD(T) (5%) met our marks. The highest step of one atom's removal didn't predict the measured activation energies of eight whole etches of Si and SiO₂, and missed our mark. Three of those, all by halogens or their atoms, had a stage for which no path to a stable product was found, and the other five were off by 0.8 eV on average (about 80%). These checks, and any counts of repeated searches, are from calculations in our DFT code, another code. The quickest 26 of 28 steps that were searched afresh in both codes had the same sort of outcome, though in one a search found only a part of the path. Their r²SCAN+rVV10 barriers and other energies differed by a mean 0.018 eV (under 2%), and by at most 0.05 eV but for two reaction energies (0.13 and 0.28 eV), whose searches probably found different products. The other 2 weren't compared. RPBE has no dispersion term, so can put a state that dispersion binds, as it does a large adsorbed molecule, far too high. The methods' agreement is therefore also counted without it. A value “on a cluster” is a hybrid's on the slab, corrected to the named method on a cluster that is cut from it, and so isn't independent of that hybrid's."], "members": [{"member": "to *Si (a back bond)", "note": "Earlier steps pressed their atoms into a tight place, and the value includes the relief of any strain there.", "r²SCAN+rVV10": -1.02, "HSE06-D3(BJ)": -0.9, "rev-vdW-DF2": -0.96, "RPBE": -0.48, "ωB97M-V on a cluster": -0.89}, {"member": "to *SiH (a chain bond)", "note": "Earlier steps pressed their atoms into a tight place, and the value includes the relief of any strain there.", "r²SCAN+rVV10": -1.0, "CCSD(T) on a cluster": -0.81, "HSE06-D3(BJ)": -0.92, "rev-vdW-DF2": -0.96, "RPBE": -0.51, "ωB97M-V on a cluster": -0.88}], "agreement": {"margin": 0.03, "all methods but RPBE and ωB97M-V on a cluster and CCSD(T) on a cluster": {"on_each_member's_sign": {"agree": 2, "disagree": 0}, "on_each_pair's_order": {"agree": 0, "disagree": 0, "too_close_to_tell": 1}}, "all methods": {"on_each_member's_sign": {"agree": 2, "disagree": 0}, "on_each_pair's_order": {"agree": 0, "disagree": 0, "too_close_to_tell": 1}}, "HSE06-D3(BJ) against r²SCAN+rVV10": {"on_each_member's_sign": {"agree": 2, "disagree": 0}, "on_each_pair's_order": {"agree": 0, "disagree": 0, "too_close_to_tell": 1}, "mean_difference": 0.1, "mean_absolute_difference_as_percent_of_the_mean_size": 9.9, "mean_absolute_difference_in_changes_between_members_as_percent_of_their_mean_size": null}, "rev-vdW-DF2 against r²SCAN+rVV10": {"on_each_member's_sign": {"agree": 2, "disagree": 0}, "on_each_pair's_order": {"agree": 0, "disagree": 0, "too_close_to_tell": 1}, "mean_difference": 0.05, "mean_absolute_difference_as_percent_of_the_mean_size": 5.0, "mean_absolute_difference_in_changes_between_members_as_percent_of_their_mean_size": null}, "RPBE against r²SCAN+rVV10": {"on_each_member's_sign": {"agree": 2, "disagree": 0}, "on_each_pair's_order": {"agree": 0, "disagree": 0, "too_close_to_tell": 1}, "mean_difference": 0.515, "mean_absolute_difference_as_percent_of_the_mean_size": 51.0, "mean_absolute_difference_in_changes_between_members_as_percent_of_their_mean_size": null}, "ωB97M-V on a cluster against r²SCAN+rVV10": {"on_each_member's_sign": {"agree": 2, "disagree": 0}, "on_each_pair's_order": {"agree": 0, "disagree": 0, "too_close_to_tell": 1}, "mean_difference": 0.125, "mean_absolute_difference_as_percent_of_the_mean_size": 12.4, "mean_absolute_difference_in_changes_between_members_as_percent_of_their_mean_size": null}}}, {"quantity": "the reaction energy, in eV", "methods_and_checks": ["Plane-wave PAW DFT on slabs in VASP 6.6.1, with no zero-point terms. A learned potential proposed the structures, r²SCAN+rVV10 converged them, and any other method is a single point on those. Where 17 saddles from the same search were set against experiments, mostly for small molecules on silicon and metals, r²SCAN+rVV10's energy from the gas was off by 0.38 eV on average (70% of their mean size), and too low in 16. Against seven measured activation energies of eliminations from silanes, halodisilanes and germanes in the gas, r²SCAN+rVV10 with zero-point terms was off by 0.18 eV on average (8%), and missed our mark on the changes between like reactions (0.28 eV off, or about 100% of their mean size). On those molecules ωB97M-V (7%) and CCSD(T) (5%) met our marks. The highest step of one atom's removal didn't predict the measured activation energies of eight whole etches of Si and SiO₂, and missed our mark. Three of those, all by halogens or their atoms, had a stage for which no path to a stable product was found, and the other five were off by 0.8 eV on average (about 80%). These checks, and any counts of repeated searches, are from calculations in our DFT code, another code. The quickest 26 of 28 steps that were searched afresh in both codes had the same sort of outcome, though in one a search found only a part of the path. Their r²SCAN+rVV10 barriers and other energies differed by a mean 0.018 eV (under 2%), and by at most 0.05 eV but for two reaction energies (0.13 and 0.28 eV), whose searches probably found different products. The other 2 weren't compared. RPBE has no dispersion term, so can put a state that dispersion binds, as it does a large adsorbed molecule, far too high. The methods' agreement is therefore also counted without it. A value “on a cluster” is a hybrid's on the slab, corrected to the named method on a cluster that is cut from it, and so isn't independent of that hybrid's."], "members": [{"member": "to *Si (a back bond)", "note": "Earlier steps pressed their atoms into a tight place, and the value includes the relief of any strain there.", "r²SCAN+rVV10": -1.99, "HSE06-D3(BJ)": -1.75, "rev-vdW-DF2": -1.81, "RPBE": -1.86, "ωB97M-V on a cluster": -2.02}, {"member": "to *SiH (a chain bond)", "note": "Earlier steps pressed their atoms into a tight place, and the value includes the relief of any strain there.", "r²SCAN+rVV10": -0.92, "CCSD(T) on a cluster": -0.95, "HSE06-D3(BJ)": -0.69, "rev-vdW-DF2": -0.72, "RPBE": -0.18, "ωB97M-V on a cluster": -0.99}], "agreement": {"margin": 0.03, "all methods but RPBE and ωB97M-V on a cluster and CCSD(T) on a cluster": {"on_each_member's_sign": {"agree": 2, "disagree": 0}, "on_each_pair's_order": {"agree": 1, "disagree": 0}}, "all methods": {"on_each_member's_sign": {"agree": 2, "disagree": 0}, "on_each_pair's_order": {"agree": 1, "disagree": 0}}, "HSE06-D3(BJ) against r²SCAN+rVV10": {"on_each_member's_sign": {"agree": 2, "disagree": 0}, "on_each_pair's_order": {"agree": 1, "disagree": 0}, "mean_difference": 0.235, "mean_absolute_difference_as_percent_of_the_mean_size": 16.2, "mean_absolute_difference_in_changes_between_members_as_percent_of_their_mean_size": 0.9}, "rev-vdW-DF2 against r²SCAN+rVV10": {"on_each_member's_sign": {"agree": 2, "disagree": 0}, "on_each_pair's_order": {"agree": 1, "disagree": 0}, "mean_difference": 0.19, "mean_absolute_difference_as_percent_of_the_mean_size": 13.1, "mean_absolute_difference_in_changes_between_members_as_percent_of_their_mean_size": 1.9}, "RPBE against r²SCAN+rVV10": {"on_each_member's_sign": {"agree": 2, "disagree": 0}, "on_each_pair's_order": {"agree": 1, "disagree": 0}, "mean_difference": 0.435, "mean_absolute_difference_as_percent_of_the_mean_size": 29.9, "mean_absolute_difference_in_changes_between_members_as_percent_of_their_mean_size": 57.0}, "ωB97M-V on a cluster against r²SCAN+rVV10": {"on_each_member's_sign": {"agree": 2, "disagree": 0}, "on_each_pair's_order": {"agree": 1, "disagree": 0}, "mean_difference": -0.05, "mean_absolute_difference_as_percent_of_the_mean_size": 3.4, "mean_absolute_difference_in_changes_between_members_as_percent_of_their_mean_size": 3.7}}}]}